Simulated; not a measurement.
{"material": "amorphous SiO₂/largely crystalline HfO₂ with an oxide layer of Nd", "family": "dipole layers between amorphous silica and largely crystalline hafnia", "design": {"dopant": "Nd", "codopant": null, "share": 50}, "added_cations_1e14_per_cm2": {"Nd": 7.26}, "method": "Learned potentials made this structure. NEP89 quenched the two films, and PET-MAD relaxed them, and then, with every mass set to 25 u, melted the middle of the stack at 5000 K, held it at 3200 K for 4.5 ps, cooled it to 1400 K in 9 ps and then to 100 K, and relaxed it. r²SCAN in our DFT code at 500 eV (PAW, Γ point, dipole correction) then relaxed it for up to 12 steps, towards 0.12 eV/Å. Atoms tagged 0 stayed where the potentials put them, and those tagged 2 moved as one body. The undoped stacks' and crystalline oxides' values were calculated beforehand in our DFT code, with the same PAW files. A threshold shift is the vacuum step of a blank, which is the same stack with a layer of HfO₂, less this stack's. The learned potential is poor for open 4f shells, so it melted La in place of Nd, and only the DFT relaxation tells the two apart. There Nd is trivalent, with its 4f electrons held in the core, so their levels are left out of the gap.", "check_against_measurements": "This method missed its check: for six elements, differences between mean shifts were 0.32 V off, where 0.25 was allowed and predicting no change gives 0.44. That supports a large change's direction, and not its size. The other quantities are unchecked. No measured shift was compared for Nd.", "limits": "There is no silicon channel, gate metal or fixed charge, and the layer was put at the interface by hand. The potentials have no explicit long-range electrostatics. PET-MAD's energies favour large dipoles more than r²SCAN's do, so it probably exaggerates differences between layers. The slab's free faces can set its gap. The melt's height is fixed by an assumed volume for each oxide, which the added thickness mostly repeats.", "note": "This is one small glass. Its step scatters from glass to glass by 0.6 to 1.2 V, depending on the layer, so only the mean of many is a prediction. A state's shares are as our DFT code divides it among the atoms, and another division would give other shares.", "caution": "Some of these results are doubtful; see the notes after them.", "zero_of_the_shifts": "The blank only adds HfO₂ to HfO₂, which should shift nothing, yet its vacuum step lies 0.26 ± 0.05 V from that of the stack with no layer, for an unknown cause. So the zero of these shifts is unsure by about that much, and those from the blank were mostly more negative than the measured ones.", "threshold_shift_of_all_cells_V": {"mean": -0.508, "standard_error": 0.069, "cells": 127, "mean_from_the_stack_with_no_layer": -0.242}, "r2SCAN": {"vacuum_step_hafnia_less_silica_eV": -1.26, "slab_gap_eV": 3.798, "highest_filled_state_shares": {"O": 0.95, "Si": 0.03, "Hf": 0.0, "Nd": 0.01}, "lowest_empty_state_shares": {"O": 0.4, "Si": 0.0, "Hf": 0.56, "Nd": 0.04}, "threshold_shift_V": 0.234, "largest_force_left_eV_per_angstrom": 0.899, "dopants": {"Nd": {"effective_coordination_number": 5.35, "oxygen_bond_angstrom": 2.388, "share_of_its_oxygens_on_Si": 0.5, "share_of_its_oxygens_on_Hf": 0.56}}, "Si_O_Si_bridges": 40, "oxygens_on_one_Si": 17, "O_O_bonds": 0}, "structure_from_the_learned_potentials": {"cell_angstrom": [10.5, 10.5, 29.0], "elements": "O Si O Si O O O O O O Si O Si O O O O Si O Si O O O Si O O Si O O O O Si Si Si O O Si O Si O O O O O O O Si Si Si O Si O Si Si O Si O O O O Si O Si Si O O O O O O Si O O Hf O O O O O O O Hf O O Hf O O Hf Hf Hf Hf O O O O O Hf O O O O O Hf O Hf Hf Hf O Hf O Hf Hf O O O Hf O Hf Hf O O O O Hf O O O O O O Hf O O Hf O O Hf O O Hf Hf O O O O Nd O O Nd Nd O O O O Nd Nd O O Nd O Nd O O Nd", "tags": "10001100010110110101101110011001111100011100111000100111100001000000010011211212221112221112221121211221212112211211211221221222211222112112221111111111111111111111", "positions_angstrom": [[1.202, 3.138, 10.241], [8.499, 0.38, 6.288], [6.005, 5.307, 7.88], [9.253, 5.872, 6.823], [8.737, 4.113, 17.391], [5.37, 5.927, 10.84], [2.183, 1.842, 8.069], [8.112, 10.235, 7.731], [0.698, 2.908, 6.148], [6.569, 1.088, 9.494], [9.8, 2.844, 6.995], [8.698, 4.161, 14.751], [0.997, 1.947, 9.222], [5.594, 0.103, 7.262], [2.7, 5.766, 10.111], [6.219, 6.145, 18.331], [1.512, 9.627, 7.737], [2.968, 10.144, 12.57], [10.091, 1.973, 8.332], [9.206, 7.077, 9.705], [4.235, 3.983, 9.359], [7.318, 10.379, 5.276], [3.357, 9.862, 14.104], [4.04, 5.036, 10.583], [8.231, 8.877, 14.647], [7.854, 5.862, 5.99], [1.434, 7.113, 5.974], [0.729, 0.609, 10.14], [2.471, 8.254, 9.75], [1.994, 0.681, 5.708], [9.397, 4.352, 7.362], [8.246, 4.07, 13.18], [0.856, 0.489, 11.771], [9.355, 4.881, 16.08], [3.824, 4.053, 11.844], [1.727, 6.695, 12.186], [5.011, 2.874, 6.073], [5.503, 6.865, 5.773], [4.252, 7.87, 5.78], [8.823, 8.557, 10.274], [0.236, 6.756, 10.088], [7.118, 5.278, 12.783], [9.069, 6.907, 8.086], [4.816, 9.271, 5.065], [6.456, 9.082, 9.441], [8.113, 6.065, 10.399], [6.867, 6.212, 11.438], [2.5, 8.381, 8.129], [2.096, 2.129, 6.464], [8.59, 2.023, 6.266], [1.763, 7.03, 10.627], [5.71, 4.23, 5.492], [5.738, 3.947, 8.756], [7.333, 9.003, 10.841], [6.801, 7.796, 11.811], [8.183, 7.933, 15.965], [8.889, 6.424, 15.837], [1.685, 7.072, 7.593], [0.053, 6.23, 5.855], [9.991, 10.393, 5.982], [1.025, 9.971, 6.207], [6.719, 3.591, 9.964], [6.66, 10.376, 8.443], [6.28, 5.552, 6.279], [3.852, 8.416, 7.247], [5.303, 1.534, 5.191], [3.381, 3.003, 6.039], [5.571, 2.79, 7.618], [1.128, 8.597, 5.379], [7.376, 10.346, 11.744], [5.718, 0.02, 5.638], [2.946, 6.941, 5.288], [7.894, 2.57, 19.365], [6.394, 1.149, 19.826], [6.416, 9.28, 22.116], [0.865, 0.09, 20.155], [2.903, 3.561, 17.034], [6.414, 4.033, 22.117], [1.7, 7.841, 19.121], [8.167, 3.707, 23.928], [8.166, 8.958, 23.928], [4.664, 5.147, 22.41], [9.677, 1.27, 17.56], [4.219, 10.012, 11.608], [9.824, 1.189, 19.696], [9.915, 9.281, 22.112], [1.173, 1.265, 23.875], [8.165, 10.396, 22.402], [1.167, 2.507, 17.167], [4.51, 2.327, 17.471], [7.79, 2.223, 17.144], [9.918, 1.306, 21.921], [4.667, 1.265, 23.875], [2.912, 4.034, 22.118], [5.03, 1.798, 12.919], [10.1, 6.224, 18.272], [4.666, 10.395, 22.403], [8.034, 5.184, 20.226], [1.163, 3.705, 23.935], [5.001, 10.279, 20.28], [4.402, 6.006, 15.53], [6.415, 6.557, 21.926], [2.915, 7.811, 23.507], [1.342, 6.903, 15.907], [2.915, 2.558, 23.502], [2.935, 10.471, 15.954], [9.916, 2.56, 23.503], [10.056, 0.958, 12.545], [0.553, 7.805, 17.428], [1.161, 8.958, 23.929], [1.165, 5.145, 22.41], [9.913, 4.772, 19.459], [6.284, 0.97, 17.817], [2.918, 1.311, 21.915], [6.115, 3.577, 17.246], [2.951, 6.308, 19.734], [4.661, 3.705, 23.931], [6.314, 4.402, 19.264], [2.502, 5.327, 15.937], [9.918, 4.03, 22.116], [8.158, 1.268, 23.872], [1.236, 5.238, 20.271], [1.171, 6.517, 23.879], [1.164, 10.397, 22.402], [2.654, 4.27, 14.253], [2.92, 6.561, 21.923], [2.914, 9.285, 22.12], [9.915, 6.557, 21.925], [8.167, 6.517, 23.881], [0.309, 2.931, 19.104], [4.864, 7.192, 17.079], [6.414, 1.307, 21.916], [4.666, 8.954, 23.928], [6.416, 7.809, 23.507], [2.767, 1.171, 17.835], [7.867, 1.255, 15.426], [9.916, 7.813, 23.504], [5.093, 2.674, 19.476], [4.5, 1.418, 15.703], [6.413, 2.56, 23.5], [8.167, 5.147, 22.408], [4.666, 6.514, 23.885], [0.44, 4.32, 16.204], [4.448, 7.79, 19.367], [9.236, 8.688, 16.997], [4.512, 1.682, 10.775], [1.328, 1.412, 15.55], [2.312, 1.217, 12.234], [9.881, 0.007, 15.242], [1.325, 4.384, 12.266], [6.67, 7.942, 16.531], [1.25, 9.593, 16.713], [7.423, 2.699, 12.947], [9.48, 4.077, 12.167], [2.942, 9.775, 19.291], [6.316, 0.203, 13.886], [8.141, 10.487, 20.205], [3.955, 9.033, 16.942], [6.6, 7.828, 19.905], [1.47, 9.512, 12.204], [4.871, 3.8, 13.938], [3.25, 5.991, 17.81], [4.701, 5.204, 20.29], [8.35, 2.003, 10.868]]}, "structure_after_r2SCAN": {"cell_angstrom": [10.5, 10.5, 29.0], "elements": "O Si O Si O O O O O O Si O Si O O O O Si O Si O O O Si O O Si O O O O Si Si Si O O Si O Si O O O O O O O Si Si Si O Si O Si Si O Si O O O O Si O Si Si O O O O O O Si O O Hf O O O O O O O Hf O O Hf O O Hf Hf Hf Hf O O O O O Hf O O O O O Hf O Hf Hf Hf O Hf O Hf Hf O O O Hf O Hf Hf O O O O Hf O O O O O O Hf O O Hf O O Hf O O Hf Hf O O O O Nd O O Nd Nd O O O O Nd Nd O O Nd O Nd O O Nd", "tags": "10001100010110110101101110011001111100011100111000100111100001000000010011211212221112221112221121211221212112211211211221221222211222112112221111111111111111111111", "positions_angstrom": [[1.114, 3.141, 10.256], [8.499, 0.38, 6.288], [6.005, 5.307, 7.88], [9.253, 5.872, 6.823], [8.441, 4.707, 17.286], [5.288, 5.97, 10.812], [2.183, 1.842, 8.069], [8.112, 10.235, 7.731], [0.698, 2.908, 6.148], [6.549, 1.103, 9.467], [9.8, 2.844, 6.995], [8.263, 4.364, 14.95], [0.983, 1.963, 9.213], [5.594, 0.103, 7.262], [2.61, 5.711, 10.142], [6.191, 6.946, 17.761], [1.512, 9.627, 7.737], [3.032, 10.22, 12.374], [10.091, 1.973, 8.332], [9.184, 7.07, 9.706], [4.198, 4.046, 9.234], [7.318, 10.379, 5.276], [3.63, 10.078, 13.866], [4.003, 5.022, 10.516], [8.412, 9.248, 14.07], [7.854, 5.862, 5.99], [1.434, 7.113, 5.974], [0.805, 0.587, 10.086], [2.463, 8.229, 9.744], [1.994, 0.681, 5.708], [9.397, 4.352, 7.362], [8.217, 4.37, 13.263], [0.906, 0.62, 11.711], [9.194, 5.435, 16.014], [3.835, 3.917, 11.673], [1.757, 6.786, 12.193], [5.011, 2.874, 6.073], [5.503, 6.865, 5.773], [4.252, 7.87, 5.78], [8.834, 8.558, 10.266], [0.206, 6.739, 10.106], [7.017, 5.471, 12.8], [9.069, 6.907, 8.086], [4.816, 9.271, 5.065], [6.468, 9.076, 9.409], [8.029, 6.114, 10.396], [6.77, 6.318, 11.417], [2.5, 8.381, 8.129], [2.096, 2.129, 6.464], [8.59, 2.023, 6.266], [1.734, 7.037, 10.627], [5.71, 4.23, 5.492], [5.738, 3.947, 8.756], [7.356, 9.037, 10.796], [6.713, 7.904, 11.784], [8.12, 8.376, 15.402], [8.616, 6.811, 15.34], [1.685, 7.072, 7.593], [0.053, 6.23, 5.855], [9.991, 10.393, 5.982], [1.025, 9.971, 6.207], [6.648, 3.598, 10.003], [6.66, 10.376, 8.443], [6.28, 5.552, 6.279], [3.852, 8.416, 7.247], [5.303, 1.534, 5.191], [3.381, 3.003, 6.039], [5.571, 2.79, 7.618], [1.128, 8.597, 5.379], [7.45, 10.401, 11.647], [5.718, 0.02, 5.638], [2.946, 6.941, 5.288], [7.871, 2.941, 18.823], [6.28, 1.746, 19.274], [6.283, 9.868, 21.55], [0.732, 0.608, 19.612], [2.737, 4.15, 16.746], [6.28, 4.621, 21.552], [1.557, 8.314, 18.498], [8.033, 4.295, 23.362], [8.033, 9.546, 23.363], [4.531, 5.735, 21.845], [9.596, 1.827, 16.975], [4.101, 10.025, 11.237], [9.662, 1.68, 19.115], [9.782, 9.869, 21.547], [1.039, 1.852, 23.31], [8.031, 10.984, 21.837], [1.022, 3.046, 16.669], [4.329, 2.905, 17.07], [7.642, 2.761, 16.538], [9.785, 1.894, 21.356], [4.533, 1.852, 23.309], [2.779, 4.622, 21.552], [5.293, 1.681, 12.535], [10.028, 6.451, 17.42], [4.533, 10.982, 21.838], [7.923, 5.705, 19.692], [1.03, 4.292, 23.37], [4.86, 10.864, 19.712], [4.271, 6.87, 14.925], [6.282, 7.145, 21.36], [2.781, 8.398, 22.942], [1.249, 7.245, 15.404], [2.781, 3.146, 22.937], [2.826, 11.034, 15.487], [9.782, 3.148, 22.938], [10.105, 1.186, 12.436], [0.454, 8.241, 16.836], [1.027, 9.546, 23.364], [1.032, 5.733, 21.844], [9.797, 5.244, 18.957], [6.098, 1.573, 17.282], [2.784, 1.899, 21.35], [5.926, 4.15, 16.621], [2.868, 6.844, 19.183], [4.528, 4.293, 23.366], [6.266, 5.112, 18.574], [2.622, 5.851, 15.429], [9.785, 4.618, 21.551], [8.025, 1.856, 23.307], [1.103, 5.823, 19.708], [1.038, 7.105, 23.314], [1.031, 10.985, 21.837], [2.827, 4.469, 14.041], [2.786, 7.148, 21.358], [2.78, 9.873, 21.555], [9.781, 7.144, 21.36], [8.034, 7.104, 23.315], [0.176, 3.43, 18.642], [4.791, 7.873, 16.502], [6.28, 1.895, 21.351], [4.533, 9.542, 23.363], [6.283, 8.396, 22.942], [2.663, 1.65, 17.364], [7.645, 1.439, 15.06], [9.782, 8.401, 22.939], [5.078, 3.35, 18.962], [4.305, 2.038, 15.237], [6.28, 3.147, 22.935], [8.034, 5.734, 21.842], [4.532, 7.102, 23.319], [0.171, 4.656, 15.77], [4.216, 8.401, 19.055], [9.077, 9.083, 16.548], [4.441, 1.7, 10.525], [1.27, 1.912, 15.066], [2.396, 1.321, 12.109], [9.786, 0.5, 14.846], [1.39, 4.464, 12.23], [6.517, 8.664, 15.657], [1.148, 10.006, 16.076], [7.483, 3.008, 12.825], [9.642, 4.55, 12.592], [2.776, 10.28, 18.799], [6.302, -0.033, 13.72], [7.96, 10.93, 19.653], [3.878, 9.69, 16.626], [6.348, 8.6, 19.462], [1.466, 9.66, 12.264], [5.033, 3.605, 13.603], [3.344, 6.566, 17.276], [4.644, 5.805, 19.694], [8.159, 2.035, 10.922]]}, "notes_on_the_results": {"known_limit": "Where our DFT code holds a lanthanide's 4f shell in the core, it uses pslibrary's PAW files with an added f projector. That projector was set by agreement with VASP, so a repeat in VASP isn't wholly independent. "}, "run_times": ["melt and quench of 2 cells with the learned potential PET-MAD, 64 runs (164 atoms): 2,869 to 5,592 s each on 4 vCPUs (AMD EPYC, Intel Xeon).", "r²SCAN relaxation in our DFT code, 127 runs (164 atoms): 146 to 1,504 s each on 16 vCPUs (AMD EPYC, Intel Xeon).", "HSE06 single point in our DFT code, 4 runs (164 atoms): 504 to 680 s each on 16 vCPUs (AMD EPYC, Intel Xeon)."]}